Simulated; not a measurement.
{"formula": "Sc6CrTe2", "space_group": "P-62m", "property": "Bader charges", "method": {"name": "r²SCAN, with Bader's analysis of the density", "program": "our DFT code", "known_error": "In our tests on over 100 crystals, our DFT code's and VASP's mean charges of an element differed by 0.01 e in the median, and by about 0.3 e at most, in perchlorates, where our DFT code's match a calculation with all the electrons."}, "notes": ["A Bader charge is not an oxidation state: in a salt it's usually smaller, and in an alloy it also counts how the atoms share the space.", "Our own script averages the atoms' charges, and gives any maximum of the density on a bond between two like atoms of a non-metal or metalloid to those atoms.", "Electrons between the atoms, as in an electride, count as an atom's unless the density has a maximum there.", "The values leave out spin–orbit coupling.", "The remaining notes are on the crystal's structure and ground state.", "r²SCAN can give a metal moments that are too large, or that the real one lacks, and can choose the wrong order.", "r²SCAN puts the magnetic metals Cr, Fe and Co too low in energy beside many of their compounds, so this crystal's energy above the hull may be too high."], "values": {"mean_charges_e": {"Sc": 1.14, "Cr": -3.13, "Te": -1.86}, "mean_basin_volumes_Å3": {"Sc": 15.0, "Cr": 37.9, "Te": 38.1}}, "structure": {"cell": {"a": 7.7, "c": 3.974}, "sites": [["Sc", "3f", 0.3952, 0, 0], ["Sc", "3g", 0.7607, 0, 0.5], ["Cr", "1a", 0, 0, 0], ["Te", "2d", "1/3", "2/3", 0.5]], "relaxed_in": "r²SCAN", "starting_structure": "a calculated one from the Alexandria database"}, "ground_state": {"method": "r²SCAN", "program": "our DFT code", "energy_above_hull_meV_per_atom": 7, "magnetic_order": "antiferromagnetic"}, "run_times": {"this_property": ["Our DFT code, r²SCAN single point with Bader charges (18 atoms, 7×7×7 k-mesh, spin-polarised): 69 s on 16 vCPUs (AMD EPYC)."]}}